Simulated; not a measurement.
{"formula": "KCu2TcCl8", "space_group": "P-1", "property": "orbital make-up of the electronic states", "method": {"name": "r²SCAN+U+rVV10 (U = 3 eV on Cu), with Löwdin's projections of the states", "program": "our DFT code", "known_error": "In our tests on eleven compounds of Cr to Ni, VASP's U, which acts on other orbitals than our DFT code's, gave the d states 1 to 9 points more of the valence edge, in one made the lowest empty state another band's, and moved the d states' centre up by up to 0.4 eV and the anion's p down by up to 0.6 in the five where those were compared, while another choice of orbitals often changes a share by 10 to 60% of itself."}, "notes": ["Our DFT code projects the states on free atoms' orbitals, made orthogonal by Löwdin's method, and our own script averages over energy, so counts and shares are approximate.", "A shell's centre is the mean energy of the middle 80% of its filled states, over all its element's atoms, and its marks are the means around their 10% and 90% points. Its count includes its share of the bonds, so a formally empty shell has one too.", "Energies are from the valence-band top, and states are counted down to −12 eV, or −17 for K 3p and Cl 3p. A shell may have gaps between its marks, so its centre is a mean and needn't be a level. Weight in a distant band can pull a mark far out, and the centre too.", "The U lowers the filled states of the shell that it acts on and raises the empty ones, so these figures depend on its size.", "The shares of the highest filled and the lowest empty state are means over any states that are degenerate with them. Those within 0.3 eV can differ, since a flatter band nearby can outweigh that state.", "The rest of the states lies in shells that aren't named, such as most elements' outer s, or in no orbital, as between the atoms. Most metals' empty p shells aren't projected on, so their neighbours' counts and shares take in part of that weight.", "The remaining notes are on the crystal's structure and ground state.", "r²SCAN+U+rVV10 can choose the wrong magnetic order, or give one to a crystal that really has none."], "caution": "The crystal's structure or ground state is in some doubt; see the notes after the results.", "structure": {"cell": {"a": 5.985, "b": 6.431, "c": 8.12, "alpha": 72.26, "beta": 81.04, "gamma": 83.64}, "sites": [["K", "1a", 0, 0, 0], ["Cu", "2i", 0.4898, 0.5144, 0.8114], ["Tc", "1g", 0, 0.5, 0.5], ["Cl", "2i", 0.0879, 0.513, 0.7739], ["Cl", "2i", 0.1628, 0.8314, 0.3614], ["Cl", "2i", 0.352, 0.3013, 0.4575], ["Cl", "2i", 0.5027, 0.7726, 0.9527]], "relaxed_in": "r²SCAN+U+rVV10 (U = 3 eV on Cu)", "starting_structure": "a calculated one from the Alexandria database"}, "values": {"filled_shells": {"K 3p": {"electrons_per_atom": 6.0, "centre_eV": -12.49, "lower_mark_eV": -12.5, "upper_mark_eV": -12.4}, "Cu 3d": {"electrons_per_atom": 9.6, "centre_eV": -2.65, "lower_mark_eV": -4.4, "upper_mark_eV": -1.1}, "Tc 4d": {"electrons_per_atom": 5.1, "centre_eV": -3.31, "lower_mark_eV": -5.1, "upper_mark_eV": -0.6}, "Cl 3p": {"electrons_per_atom": 5.5, "centre_eV": -2.9, "lower_mark_eV": -4.9, "upper_mark_eV": -1.1}}, "shares_within_0.3_eV_of_the_valence_band_top_percent": {"Cu 3d": 57, "Cl 3p": 36, "Tc 4d": 3, "the rest": 3}, "shares_within_0.3_eV_of_the_conduction_band_bottom_percent": {"Cu 3d": 57, "Cl 3p": 38, "Tc 4d": 2, "the rest": 4}, "shares_of_the_highest_filled_state_percent": {"Cu 3d": 54, "Cl 3p": 38, "Tc 4d": 4, "the rest": 3}, "shares_of_the_lowest_empty_state_percent": {"Cu 3d": 58, "Cl 3p": 35, "Tc 4d": 3, "the rest": 4}}, "ground_state": {"method": "r²SCAN+U+rVV10", "program": "our DFT code", "energy_above_hull_meV_per_atom": 49, "magnetic_order": "antiferromagnetic"}, "notes_on_the_results": {"notes": ["The highest energy at which K 3p holds most of the states is −12.38 eV, and the next band begins 6.80 eV above that.", "The remaining notes are on the crystal's structure and ground state.", "The electrons with a U may settle in several states, and this is the lowest that a search found in this cell.", "The crystal has moments on Tc, which has no U, and in our tests on such compounds the gap in r²SCAN+U+rVV10 was typically a third of HSE06's."]}, "run_times": {"this_property": ["Our DFT code, r²SCAN+U+rVV10 single point with density of states (24 atoms, 4×4×4 k-mesh, 448-point k-mesh for the density of states, spin-polarised): 3.5 min on 16 vCPUs (Intel Xeon)."]}}